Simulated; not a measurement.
{"formula": "P2S5", "space_group": "C2/c", "property": "refractive index and optical absorption", "method": {"name": "r²SCAN+rVV10 by independent particles, moved to HSE06's gap, without excitons, local fields, phonons or spin–orbit coupling", "program": "dft", "known_error": "In our tests on 54 crystals with direct gaps over 1.2 eV, it missed the refractive index measured below the gap by 3% on average, while Abbe numbers were about a quarter too high, and absorption near the edge was often only half the measured."}, "notes": ["Local fields would lower the index and the absorption most for light polarised perpendicular to its chains.", "The onsets share the error of HSE06's gap. In our tests on 150 semiconductors to which it gave 1 to 4 eV, HSE06 missed the measured gap by 0.3 eV on average, and was up to about 1 eV too narrow in ionic ones.", "Coordinates of k are in the reciprocal axes of the conventional cell.", "The remaining notes are on the crystal's structure and ground state.", "The gap in r²SCAN+rVV10 is typically 20 to 30% too narrow, by our tests."], "caution": "The crystal's structure or ground state is in some doubt; see the notes after the results.", "values": {"refractive_index_at_long_wavelengths": 2.42, "electronic_permittivity": 5.87, "refractive_index_at_589_nm": 2.6, "refractive_index_at_589_nm_by_polarisation": {"at 13° from c": 2.38, "at 40° from a": 2.68, "along b": 2.72}, "birefringence_at_long_wavelengths": 0.289, "birefringence_at_589_nm": 0.334, "abbe_number": null, "onset_of_direct_absorption_at_1_per_μm_eV": 2.68, "onset_above_band_gap_eV": 0.18, "onset_of_direct_absorption_at_10_per_μm_eV": 3.03, "direct_absorption_at_589_nm_per_μm": 0, "efficiency_of_an_ideal_solar_cell_0.5_μm_thick_by_direct_absorption_percent": 8.9}, "structure": {"cell": {"a": 12.121, "b": 6.321, "c": 9.35, "beta": 116.41}, "sites": [["P", "8f", 0.1393, 0.1227, 0.4202], ["S", "4e", 0, 0.3206, 0.25], ["S", "8f", 0.1015, 0.1636, 0.9461], ["S", "8f", 0.2023, 0.3279, 0.6206]], "relaxed_in": "r²SCAN+rVV10", "starting_structure": "a calculated one from the Open Quantum Materials Database"}, "ground_state": {"method": "r²SCAN+rVV10", "program": "dft", "energy_above_hull_meV_per_atom": 39, "magnetic_order": "none"}, "notes_on_the_results": {"notes": ["Every transition is moved up by 0.70 eV, which makes the least direct gap 2.58 eV, as in HSE06. The band gap in HSE06 is 2.51 eV, and without phonons nothing is absorbed between the two.", "The transition across r²SCAN+rVV10's least direct gap, at a point near k = (0.18, 0, 0.19), is weak: its Kane energy 2|p|²/m is 0.03 eV, as a mean over polarisations. The first transition at that point whose mean Kane energy is 1 eV or more lies 1.66 eV higher.", "Some polarisation reaches 1 per μm at 2.63 eV, and at 2.78 eV all of them do, a spread of 0.16 eV. The first polarisation lies along b and the last at 6° from c, 90° apart.", "Up to 10 eV, the mean ε₂, smoothed by 0.1 eV, has peaks of 6.4 at 4.8 eV, 6.4 at 7.4 eV and 7.8 at 9.1 eV.", "The mean index rises by 0.2004 from 656 to 486 nm, for an Abbe number of 8.0, which doesn't count, since the crystal absorbs at or near those wavelengths.", "Sunlight (AM1.5G) offers 6.1 mA/cm² above the band gap of 2.51 eV, of which a film 500 nm thick on a mirror, with no reflection at its front, absorbs 4.4 by direct transitions. With only the radiative loss of a perfect absorber with that gap, a film's efficiency would be 8.9%.", "The remaining notes are on the crystal's structure and ground state.", "The crystal's relaxation moved far from the starting structure.", "The crystal lies 39 meV per atom above another structure of this formula, one from the Materials Project in space group P-1, made of separate P₄S₁₀ molecules."]}, "run_times": {"this_property": ["HSE06 single point with band energies (14 atoms, 30 k-points, bands at 7 k-points): 12 s on 16 vCPUs (AMD EPYC).", "r²SCAN+rVV10 single point with independent-particle optics (14 atoms, 60 k-points, 100 bands, k·p interpolation between the k-points): 40 s on 4 vCPUs (AMD EPYC).", "r²SCAN+rVV10 single point with independent-particle optics (14 atoms, 60 k-points, 1 k-point for the optics, 24 empty bands): 29 s on 4 vCPUs (AMD EPYC).", "Together these used 7.8 vCPU-minutes."]}}